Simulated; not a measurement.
{"material": "amorphous SiO₂/largely crystalline HfO₂ with an oxide layer of 75% Ba and 25% B", "family": "dipole layers between amorphous silica and largely crystalline hafnia", "design": {"dopant": "B", "codopant": "Ba", "share": 75}, "added_cations_1e14_per_cm2": {"B": 1.81, "Ba": 5.44}, "method": "Learned potentials made this structure. NEP89 quenched the two films, and PET-MAD relaxed them, and then, with every mass set to 25 u, melted the middle of the stack at 5000 K, held it at 3200 K for 4.5 ps, cooled it to 1400 K in 9 ps and then to 100 K, and relaxed it. r²SCAN at 500 eV (PAW, Γ point, dipole correction) then relaxed it for up to 12 steps, towards 0.12 eV/Å. Atoms tagged 0 stayed where the potentials put them, and those tagged 2 moved as one body. The undoped stacks' and crystalline oxides' values were calculated beforehand in the DFT code, with the same PAW files. A threshold shift is the vacuum step of a blank, which is the same stack with a layer of HfO₂, less this stack's.", "check_against_measurements": "This method missed its check: for six elements, differences between mean shifts were 0.32 V off, where 0.25 was allowed and predicting no change gives 0.44. That supports a large change's direction, and not its size. The other quantities are unchecked. No measured shift was compared for B. No measured shift was compared for Ba.", "limits": "There is no silicon channel, gate metal or fixed charge, and the layer was put at the interface by hand. The potentials have no explicit long-range electrostatics. PET-MAD's energies favour large dipoles more than r²SCAN's do, so it probably exaggerates differences between layers. The slab's free faces can set its gap. The melt's height is fixed by an assumed volume for each oxide, which the added thickness mostly repeats.", "note": "This is one small glass. Its step scatters from glass to glass by 0.6 to 1.2 V, depending on the layer, so only the mean of many is a prediction. A state's shares are as the DFT code divides it among the atoms, and another division would give other shares.", "zero_of_the_shifts": "The blank only adds HfO₂ to HfO₂, which should shift nothing, yet its vacuum step lies 0.26 ± 0.05 V from that of the stack with no layer, for an unknown cause. So the zero of these shifts is unsure by about that much, and those from the blank were mostly more negative than the measured ones.", "threshold_shift_of_all_cells_V": {"mean": -1.201, "standard_error": 0.093, "cells": 127, "mean_from_the_stack_with_no_layer": -0.94}, "r2SCAN": {"vacuum_step_hafnia_less_silica_eV": -1.085, "slab_gap_eV": 3.938, "highest_filled_state_shares": {"O": 0.94, "Si": 0.01, "Hf": 0.03, "Ba": 0.02, "B": 0.0}, "lowest_empty_state_shares": {"O": 0.57, "Si": 0.03, "Hf": 0.13, "Ba": 0.24, "B": 0.03}, "threshold_shift_V": -0.56, "largest_force_left_eV_per_angstrom": 0.104, "dopants": {"B": {"effective_coordination_number": 2.37, "oxygen_bond_angstrom": 1.313, "share_of_its_oxygens_on_Si": 0.4, "share_of_its_oxygens_on_Hf": 0.2}, "Ba": {"effective_coordination_number": 5.27, "oxygen_bond_angstrom": 2.686, "share_of_its_oxygens_on_Si": 0.54, "share_of_its_oxygens_on_Hf": 0.38}}, "Si_O_Si_bridges": 44, "oxygens_on_one_Si": 8, "O_O_bonds": 0}, "structure_from_the_learned_potentials": {"cell_angstrom": [10.5, 10.5, 29.0], "elements": "O Si Si O O Si Si O O Si O O Si O O O O O Si O O O O O O O O O Si O O Si O O O Si Si O O O Si O O O Si O O Si O O Si Si Si O Si O O O O Si O O Si Si Si O Si Si O O O O O O Hf O Hf Hf O O O O Hf Hf O Hf O O O O O O Hf Hf O O Hf Hf O O Hf O O Hf Hf O O O O Hf Hf O O Hf O O Hf O O O O O Hf O O Hf O Hf O Hf O O O O Hf O O O Hf O O O O Hf O Ba O B O O Ba Ba Ba O B O O O Ba Ba O", "tags": "01110100000101101000111101010101000000001111011110100011100101011101100111221122212122111222121122112212222111121121112212121211122222121122112111111111111111111", "positions_angstrom": [[0.079, 10.281, 7.423], [0.402, 6.028, 13.959], [7.607, 4.666, 11.196], [0.97, 3.483, 9.572], [1.404, 2.57, 7.22], [6.52, 3.532, 8.761], [5.028, 10.358, 6.788], [2.867, 2.865, 5.109], [10.083, 4.404, 7.443], [9.795, 4.608, 5.832], [2.537, 8.238, 8.192], [1.572, 4.942, 13.974], [1.362, 2.436, 5.598], [9.554, 9.809, 11.618], [4.63, 10.451, 10.668], [9.0, 10.304, 5.264], [8.678, 7.514, 11.0], [5.268, 10.115, 8.367], [1.043, 3.939, 8.019], [8.203, 4.44, 5.48], [8.878, 9.066, 8.981], [6.229, 5.177, 8.576], [2.918, 2.811, 14.291], [0.976, 9.266, 9.891], [4.459, 1.349, 6.484], [1.057, 1.167, 11.223], [0.972, 0.906, 5.208], [5.436, 7.808, 9.662], [0.024, 10.211, 5.786], [2.047, 3.463, 11.865], [4.045, 9.175, 6.255], [4.592, 1.634, 10.493], [6.815, 3.069, 7.264], [0.403, 8.743, 5.265], [2.076, 5.134, 7.625], [9.358, 0.05, 8.476], [3.682, 5.298, 7.846], [0.218, 3.483, 5.071], [10.279, 6.094, 5.382], [7.656, 1.917, 5.145], [5.509, 6.174, 9.667], [9.185, 5.113, 11.087], [7.342, 3.934, 12.568], [3.117, 1.993, 9.891], [0.621, 7.326, 6.005], [3.978, 5.586, 9.462], [4.816, 2.114, 11.984], [5.591, 9.446, 9.805], [7.009, 9.635, 10.632], [2.228, 7.192, 5.794], [0.711, 10.026, 11.322], [4.264, 2.882, 5.956], [7.805, 0.562, 6.01], [8.265, 0.832, 7.555], [1.668, 3.338, 13.453], [5.533, 2.395, 9.392], [7.647, 3.605, 9.933], [6.435, 10.212, 6.005], [4.238, 3.925, 7.213], [9.965, 6.523, 11.077], [4.31, 6.599, 7.093], [0.611, 6.762, 9.958], [3.308, 7.849, 6.803], [1.764, 2.491, 10.582], [1.057, 7.963, 8.887], [9.54, 1.004, 9.701], [7.058, 3.302, 5.693], [8.53, 9.057, 10.562], [6.324, 5.732, 11.025], [5.545, 3.432, 5.076], [0.199, 7.421, 7.589], [0.285, 2.607, 13.759], [7.293, 9.054, 18.16], [1.818, 3.788, 20.106], [4.237, 3.77, 22.403], [0.355, 3.772, 23.877], [5.882, 9.096, 19.778], [3.245, 7.237, 18.658], [5.652, 5.524, 21.92], [3.123, 5.519, 22.115], [2.797, 0.268, 23.926], [4.523, 0.278, 20.216], [6.9, 2.018, 23.503], [0.639, 5.47, 19.744], [8.374, 5.52, 22.115], [6.901, 9.018, 23.504], [2.12, 5.474, 18.175], [2.026, 8.831, 18.129], [6.992, 7.341, 19.992], [8.046, 7.268, 23.927], [5.606, 3.772, 23.875], [5.65, 2.022, 21.918], [3.307, 3.793, 18.702], [1.652, 9.017, 23.505], [7.435, 5.517, 18.328], [8.724, 0.33, 16.498], [1.651, 5.518, 23.506], [4.238, 7.27, 22.404], [0.492, 7.188, 15.144], [1.791, 7.213, 20.057], [1.651, 2.019, 23.503], [0.356, 0.272, 23.877], [9.571, 5.492, 14.829], [9.489, 3.769, 22.403], [9.488, 7.271, 22.404], [0.355, 7.274, 23.879], [0.401, 2.023, 21.92], [7.056, 0.288, 19.941], [9.828, 0.313, 20.254], [8.45, 7.37, 18.492], [5.957, 5.566, 19.805], [3.124, 9.018, 22.115], [1.801, 0.266, 19.758], [8.452, 3.77, 18.777], [8.047, 0.268, 23.926], [9.759, 3.782, 20.329], [8.608, 0.348, 18.484], [4.507, 3.747, 20.28], [2.796, 7.266, 23.928], [3.123, 2.021, 22.114], [4.583, 5.52, 18.317], [8.373, 9.02, 22.115], [3.231, 0.278, 18.222], [2.797, 3.768, 23.929], [9.741, 7.177, 20.122], [9.487, 0.27, 22.402], [6.991, 3.777, 20.157], [5.89, 1.977, 19.789], [4.561, 2.028, 18.227], [4.236, 0.27, 22.402], [5.605, 0.274, 23.876], [0.402, 5.524, 21.921], [8.374, 2.021, 22.113], [5.605, 7.273, 23.879], [0.706, 9.008, 19.781], [0.402, 9.023, 21.919], [9.85, 2.135, 18.332], [8.93, 7.255, 16.461], [6.902, 5.518, 23.505], [5.652, 9.022, 21.92], [5.498, 9.2, 14.154], [4.48, 7.298, 20.256], [8.047, 3.768, 23.928], [0.719, 2.01, 19.818], [3.02, 0.198, 16.289], [6.211, 0.051, 16.267], [4.739, 6.835, 13.788], [9.721, 6.652, 15.622], [9.954, 5.108, 18.143], [4.567, 9.03, 18.21], [0.459, 9.668, 15.946], [8.926, 1.939, 11.901], [4.855, 4.314, 13.179], [7.312, 2.114, 18.217], [5.149, 7.995, 13.968], [9.848, 9.078, 18.334], [0.184, 6.659, 12.524], [1.497, 9.548, 12.607], [0.509, 3.336, 16.302], [3.408, 0.36, 13.526], [2.04, 2.234, 18.129]]}, "structure_after_r2SCAN": {"cell_angstrom": [10.5, 10.5, 29.0], "elements": "O Si Si O O Si Si O O Si O O Si O O O O O Si O O O O O O O O O Si O O Si O O O Si Si O O O Si O O O Si O O Si O O Si Si Si O Si O O O O Si O O Si Si Si O Si Si O O O O O O Hf O Hf Hf O O O O Hf Hf O Hf O O O O O O Hf Hf O O Hf Hf O O Hf O O Hf Hf O O O O Hf Hf O O Hf O O Hf O O O O O Hf O O Hf O Hf O Hf O O O O Hf O O O Hf O O O O Hf O Ba O B O O Ba Ba Ba O B O O O Ba Ba O", "tags": "01110100000101101000111101010101000000001111011110100011100101011101100111221122212122111222121122112212222111121121112212121211122222121122112111111111111111111", "positions_angstrom": [[0.079, 10.281, 7.423], [0.314, 6.061, 13.917], [7.614, 4.639, 11.206], [0.978, 3.483, 9.57], [1.404, 2.57, 7.22], [6.535, 3.548, 8.761], [5.028, 10.358, 6.788], [2.867, 2.865, 5.109], [10.083, 4.404, 7.443], [9.795, 4.608, 5.832], [2.537, 8.238, 8.192], [1.488, 4.979, 13.941], [1.362, 2.436, 5.598], [9.58, 9.76, 11.62], [4.66, 10.479, 10.678], [9.0, 10.304, 5.264], [8.647, 7.5, 10.948], [5.268, 10.115, 8.367], [1.043, 3.939, 8.019], [8.203, 4.44, 5.48], [8.896, 9.058, 8.964], [6.25, 5.195, 8.574], [2.891, 2.895, 14.344], [1.004, 9.25, 9.905], [4.459, 1.349, 6.484], [1.046, 1.159, 11.205], [0.972, 0.906, 5.208], [5.441, 7.812, 9.692], [0.024, 10.211, 5.786], [2.032, 3.448, 11.877], [4.045, 9.175, 6.255], [4.602, 1.662, 10.509], [6.815, 3.069, 7.264], [0.403, 8.743, 5.265], [2.076, 5.134, 7.625], [9.358, 0.05, 8.476], [3.682, 5.298, 7.846], [0.218, 3.483, 5.071], [10.279, 6.094, 5.382], [7.656, 1.917, 5.145], [5.524, 6.173, 9.68], [9.189, 5.108, 11.146], [7.346, 3.875, 12.561], [3.123, 1.995, 9.907], [0.621, 7.326, 6.005], [3.994, 5.582, 9.455], [4.809, 2.154, 12.001], [5.6, 9.458, 9.809], [7.028, 9.646, 10.614], [2.228, 7.192, 5.794], [0.731, 10.016, 11.332], [4.264, 2.882, 5.956], [7.805, 0.562, 6.01], [8.265, 0.832, 7.555], [1.644, 3.367, 13.46], [5.537, 2.428, 9.404], [7.677, 3.612, 9.92], [6.435, 10.212, 6.005], [4.238, 3.925, 7.213], [9.943, 6.529, 11.061], [4.31, 6.599, 7.093], [0.596, 6.753, 9.946], [3.308, 7.849, 6.803], [1.761, 2.485, 10.585], [1.06, 7.956, 8.888], [9.509, 0.975, 9.723], [7.058, 3.302, 5.693], [8.542, 9.056, 10.543], [6.327, 5.699, 11.035], [5.545, 3.432, 5.076], [0.199, 7.421, 7.589], [0.281, 2.612, 13.791], [7.437, 8.987, 18.186], [1.96, 3.741, 20.081], [4.399, 3.721, 22.384], [0.518, 3.724, 23.859], [6.032, 9.03, 19.769], [3.378, 7.19, 18.637], [5.815, 5.476, 21.902], [3.285, 5.471, 22.096], [2.959, 0.22, 23.907], [4.67, 0.221, 20.187], [7.063, 1.97, 23.485], [0.78, 5.442, 19.738], [8.536, 5.471, 22.097], [7.064, 8.969, 23.485], [2.224, 5.424, 18.144], [2.166, 8.792, 18.104], [7.15, 7.267, 19.984], [8.208, 7.219, 23.908], [5.768, 3.724, 23.857], [5.812, 1.974, 21.899], [3.437, 3.742, 18.687], [1.814, 8.968, 23.486], [7.518, 5.439, 18.307], [8.823, 0.247, 16.476], [1.814, 5.47, 23.487], [4.401, 7.221, 22.386], [0.386, 7.183, 15.138], [1.949, 7.171, 20.039], [1.814, 1.97, 23.485], [0.518, 0.224, 23.858], [9.44, 5.53, 14.713], [9.651, 3.721, 22.385], [9.65, 7.222, 22.385], [0.517, 7.225, 23.861], [0.563, 1.974, 21.901], [7.2, 0.237, 19.938], [9.974, 0.265, 20.213], [8.589, 7.274, 18.496], [6.076, 5.506, 19.786], [3.286, 8.97, 22.097], [1.942, 0.227, 19.722], [8.562, 3.72, 18.777], [8.209, 0.219, 23.907], [9.912, 3.737, 20.294], [8.726, 0.287, 18.466], [4.658, 3.707, 20.253], [2.959, 7.218, 23.909], [3.285, 1.972, 22.096], [4.695, 5.469, 18.291], [8.536, 8.971, 22.097], [3.389, 0.238, 18.212], [2.96, 3.72, 23.91], [9.902, 7.139, 20.123], [9.65, 0.222, 22.384], [7.14, 3.721, 20.163], [6.029, 1.924, 19.774], [4.686, 1.984, 18.225], [4.399, 0.221, 22.384], [5.767, 0.225, 23.857], [0.565, 5.475, 21.902], [8.536, 1.972, 22.095], [5.767, 7.224, 23.86], [0.846, 8.961, 19.753], [0.564, 8.974, 21.901], [9.98, 2.101, 18.29], [8.79, 7.222, 16.411], [7.064, 5.47, 23.486], [5.814, 8.974, 21.902], [5.629, 9.267, 13.891], [4.636, 7.249, 20.225], [8.21, 3.72, 23.909], [0.85, 1.967, 19.784], [3.254, 0.134, 16.262], [6.33, -0.251, 16.214], [4.829, 6.898, 13.652], [9.589, 6.658, 15.555], [10.028, 5.168, 18.148], [4.718, 8.977, 18.188], [0.589, 9.653, 15.946], [8.936, 1.896, 11.977], [4.909, 4.337, 13.278], [7.44, 2.062, 18.215], [5.26, 8.062, 13.744], [9.986, 9.0, 18.298], [0.157, 6.751, 12.5], [1.526, 9.579, 12.627], [0.644, 3.436, 16.343], [3.442, 0.414, 13.547], [2.161, 2.193, 18.087]]}, "run_times": ["melt and quench of 2 cells with the learned potential PET-MAD, 64 runs (161 atoms): 2,412 to 5,776 s each on 4 vCPUs (AMD EPYC, Intel Xeon).", "r²SCAN relaxation, 127 runs (161 atoms): 145 to 1,361 s each on 16 vCPUs (AMD EPYC, Intel Xeon).", "HSE06 single point, 4 runs (161 atoms): 415 to 1,049 s each on 16 vCPUs (AMD EPYC, Intel Xeon)."]}